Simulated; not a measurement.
{"film": "borosilicate glass with four B to 15 Si", "guest": "Zr", "method": "Plane-wave PAW DFT in our DFT code, at Γ, in fixed periodic cells with one added atom of the guest. Many starts were proposed by a learned potential, and r²SCAN found every structure here, with a cutoff of 330 eV, coarse grids and a held total spin. Energies are single points at those structures, with a free spin and the program's search for lower electronic states, in r²SCAN, r²SCAN+rVV10 and PBEsol at 570 eV, and in HSE06 and DD-PBE0 at 510 eV. (The cutoffs are smooth, and the program's warnings quote their upper ends, 10% higher.) Another method may prefer another site, spin or path than r²SCAN's. DD-PBE0 is PBE0 with 1/ε∞ of exact exchange, here 0.47. A full shell with a wide gap was tested for a magnetic state only in r²SCAN. There is no spin–orbit coupling, and no thermal or zero-point term. A cell's highest filled and lowest empty Kohn–Sham levels are given where they lie at the guest, shifted for its images, which can put them outside the gap.", "cells": "The film is modelled by 5 periodic cells, with no surface, which were chosen from 12 for a low energy and a wide gap. Each was built from chosen groups, with no dangling bond, by Wooten, Winer and Weaire's bond switching on our own rough springs, at a chosen 2.12 g/cm³, so its chemistry is assumed, and a deposited film has more defects. The learned potential PET-MAD-S 1.6 then relaxed each, with or without a brief anneal, and kept whichever of 40 or more local disturbances lowered it, and r²SCAN+rVV10 relaxed it to zero stress. This record uses 2 of them.", "check_against_measurements": "We found no measured energy of solution or charge level to check these against. Ten ions' bonds in silica, two silicate glasses and As₂Se₃ were a mean of 3.7% from those in X-ray absorption, and mostly too long, which missed our mark of 3%. The measured ions have compensating charges nearby, which these lack, and six are in a glass of another composition.", "known_errors": "Cells scatter by a median 0.14 eV, and in 10 trials another seed's first search moved the stablest energy by a mean of 0.15 eV (each about 6% of a typical one), and at worst by 0.65 eV. In cells four times as large, 9 energies at charge +1 moved by a mean of 0.02 eV (about 1%), 16 at +2 by 0.10 eV (2%), and 10 at higher charges by 0.25 eV (5%), and at worst by 0.53 eV. About a tenth of charged sites have a potential that is centred away from the guest, and can be further off. VASP's r²SCAN, at the same structures, differed from 21 energies of solution by a mean of 0.04 eV (1.5%). A search twice as hard found a site over 0.1 eV lower for 16 of 81 charges, and ended that much higher for 3. Real films have rarer and deeper sites, and other defects, than a few small cells do, and their density may differ.", "film_alone": {"atoms_in_a_cell": {"Si": 30, "B": 8, "O": 72}, "density_g_per_cm3": 2.11, "r²SCAN_permittivity_at_Γ_as_a_median_of_three_cells": {"static": 3.62, "optical": 2.11}, "gap_at_Γ_eV": {"r²SCAN": 6.36, "r²SCAN+rVV10": 6.22, "PBEsol": 5.68, "HSE06": 7.48, "DD-PBE0": 10.54}}, "definitions": "An energy of solution is that of moving one atom from its own crystal (hcp Zr, relaxed in each semilocal method on a dense mesh), or from the vacuum, to the lowest site found in a cell. Any electrons go to or from the middle of that method's gap. A real contact sets another Fermi level, and each eV higher adds the charge × 1 eV, so a negative energy needn't mean that the metal dissolves. A charge is the whole cell's, and needn't be the guest's oxidation state. Its images are corrected by Kumagai and Oba's scheme. Charges from 0 to +3 were tried. A learned potential relaxed over 100 starts in a cell, in its voids and its bonds, and at each charge r²SCAN relaxed the lowest few and some others. In cell 1 r²SCAN also started from low sites found there for Hf. In cell 2 r²SCAN also started from low sites found there for Hf. The guest replaces no atom, so a slow reaction with the film could end lower. A charge has values only if r²SCAN leaves no loose electron, hole or spin in the film in at least half of the cells, though the film's own bonds may take up or give a pair of electrons. A level under 0 or over the gap lies in a band. Two of the film's atoms count as bonded up to 0.33 Å over their covalent radii's sum, unless both are Si, Ge, B or P and they share two or more N, O or C neighbours. A bond is listed as broken or made only if their distance also changes by over 0.5 Å, and a metal's contacts with metals, Si or Ge aren't listed.", "stablest_charge_at_mid-gap": {"r²SCAN": "0", "r²SCAN+rVV10": "0", "PBEsol": "0", "HSE06": "+1", "DD-PBE0": "+2"}, "its_mean_energy_of_solution_eV": {"from_its_crystal": {"r²SCAN": 1.47, "r²SCAN+rVV10": 1.37, "PBEsol": 1.51}, "from_the_free_atom": {"r²SCAN": -4.2, "r²SCAN+rVV10": -4.59, "PBEsol": -5.27, "HSE06": -4.23, "DD-PBE0": -4.4}}, "references'_moments_μB": {"the_free_atom": 4.0}, "mean_charge_levels_over_the_valence_edge_eV": {"r²SCAN": {"+3/+2": 1.19, "+2/+1": 2.6, "+1/0": 3.04}, "r²SCAN+rVV10": {"+3/+2": 1.19, "+2/+1": 2.59, "+1/0": 3.04}, "PBEsol": {"+3/+2": 0.77, "+2/+1": 2.45, "+1/0": 2.5}, "HSE06": {"+3/+2": 2.1, "+2/+1": 3.53, "+1/0": 3.9}, "DD-PBE0": {"+3/+2": 4.45, "+2/+1": 5.29, "+1/0": 5.94}}, "methods_agree_on": {"the_stablest_charge": false, "the_sign_from_its_crystal": true, "the_sign_from_the_free_atom": true}, "by_charge": {"0": {"mean_from_its_crystal_eV": {"r²SCAN": 1.47, "r²SCAN+rVV10": 1.37, "PBEsol": 1.51}, "mean_from_the_free_atom_eV": {"r²SCAN": -4.2, "r²SCAN+rVV10": -4.59, "PBEsol": -5.27, "HSE06": -4.07, "DD-PBE0": -3.71}, "r²SCAN_lowest_sites": {"cell 1": {"from_its_crystal_eV": 1.56, "film's_bonds_changed": {"broken": {"Si–O": 2, "B–O": 1}, "made": {"Si–B": 1}}, "neighbours_Å": "O 1.94, O 1.96, O 2.00, O 2.43, O 2.51, Si 2.92", "guest's_Bader_charge_e": 2.52, "cell's_moment_μB": 0, "highest_filled_level": {"over_the_film's_valence_edge_eV": 2.31, "share_on_the_guest": 0.16}, "atoms_within_3.6_Å_of_the_guest_xyz": "O -0.96 -1.64 0.37; O 1.39 0.19 1.37; O -1.08 1.67 0.25; O 0.14 1.07 -2.18; O 1.85 1.55 -0.67; Si 2.72 0.69 0.54; B 1.45 1.53 -1.97; Si 2.28 -1.48 -1.06; B -0.90 2.89 0.79; Si -1.14 -3.24 0.31; O 3.41 -0.55 -0.24; O -1.72 0.80 2.97"}, "cell 2": {"from_its_crystal_eV": 1.38, "film's_bonds_changed": {"broken": {"Si–O": 3}, "made": {"Si–Si": 1}}, "neighbours_Å": "O 1.93, O 1.94, O 1.97, O 2.12, O 2.24", "cell's_moment_μB": 0, "highest_filled_level": {"over_the_film's_valence_edge_eV": 2.1, "share_on_the_guest": 0.01}, "lowest_empty_level": {"over_the_film's_valence_edge_eV": 5.85, "share_on_the_guest": 0.64}, "atoms_within_3.6_Å_of_the_guest_xyz": "O 1.59 -1.06 -0.27; O 0.00 -0.50 1.88; O -1.69 -0.67 -0.76; O 0.31 2.04 0.50; O 0.29 1.24 -1.84; Si 0.21 2.93 -1.27; B 0.67 0.73 -3.07; O 1.02 -0.58 -3.09; Si 0.45 -1.46 3.07; Si -2.51 -1.28 -2.00; Si 3.12 -1.56 -0.19; Si -0.10 3.09 1.71; O -1.47 3.03 -1.13"}}}, "+1": {"mean_from_its_crystal_eV": {"r²SCAN": 1.61, "r²SCAN+rVV10": 1.44, "PBEsol": 1.86}, "mean_from_the_free_atom_eV": {"r²SCAN": -4.06, "r²SCAN+rVV10": -4.52, "PBEsol": -4.93, "HSE06": -4.23, "DD-PBE0": -4.38}, "r²SCAN_lowest_sites": {"cell 1": {"from_its_crystal_eV": 1.44, "charge_correction_in_that_eV": 0.45, "film's_bonds_changed": {"broken": {"Si–O": 2}}, "neighbours_Å": "O 1.90, O 2.01, O 2.19, O 2.37, O 2.46, O 2.48", "guest's_Bader_charge_e": 2.45, "cell's_moment_μB": 1.0, "guest's_Hirshfeld_moment_μB": 0.34, "highest_filled_level": {"over_the_film's_valence_edge_eV": 2.17, "share_on_the_guest": 0.27}, "lowest_empty_level": {"over_the_film's_valence_edge_eV": 3.79, "share_on_the_guest": 0.32}, "atoms_within_3.6_Å_of_the_guest_xyz": "O 0.19 1.18 -1.47; O 1.68 -1.06 -0.35; O -2.12 -0.30 -0.43; O -0.81 1.88 1.18; O 1.58 1.35 1.32; O 0.65 -1.50 1.87; Si -1.65 -1.90 -1.24; Si 2.13 -1.69 1.06; Si 0.61 2.61 1.68; B -3.25 0.52 -0.42; Si -0.18 1.87 -2.90; Si 3.20 0.93 1.32"}, "cell 2": {"from_its_crystal_eV": 1.78, "charge_correction_in_that_eV": 0.46, "film's_bonds_changed": {"broken": {"Si–O": 1}}, "neighbours_Å": "O 1.93, O 2.15, O 2.18, O 2.43, O 2.43, O 2.65", "guest's_Bader_charge_e": 2.19, "cell's_moment_μB": 1.0, "guest's_Hirshfeld_moment_μB": 0.8, "highest_filled_level": {"over_the_film's_valence_edge_eV": 2.82, "share_on_the_guest": 0.67}, "lowest_empty_level": {"over_the_film's_valence_edge_eV": 4.63, "share_on_the_guest": 0.67}, "atoms_within_3.6_Å_of_the_guest_xyz": "O -1.67 -0.50 -0.83; O 1.42 -0.57 -1.51; O 0.29 1.59 -1.47; O 1.66 -1.23 1.28; O -1.13 1.00 1.91; O 1.37 1.12 1.97; Si 1.26 0.72 -2.80; Si 0.06 1.97 2.49; Si 2.32 -0.16 2.36; Si 2.10 -2.02 -1.89; Si -2.96 -0.24 -1.81; Si -0.48 3.01 -1.77; O -0.01 -0.08 -3.55"}}}, "+2": {"mean_from_its_crystal_eV": {"r²SCAN": 2.19, "r²SCAN+rVV10": 1.96, "PBEsol": 2.25}, "mean_from_the_free_atom_eV": {"r²SCAN": -3.48, "r²SCAN+rVV10": -4.0, "PBEsol": -4.54, "HSE06": -4.02, "DD-PBE0": -4.4}, "r²SCAN_lowest_sites": {"cell 1": {"from_its_crystal_eV": 2.1, "charge_correction_in_that_eV": 1.75, "film's_bonds_changed": {"broken": {"Si–O": 2}}, "neighbours_Å": "O 1.89, O 1.97, O 2.19, O 2.29, O 2.30, O 2.41, O 2.51", "guest's_Bader_charge_e": 2.67, "cell's_moment_μB": 0, "highest_filled_level": {"over_the_film's_valence_edge_eV": -1.23, "share_on_the_guest": 0.0}, "lowest_empty_level": {"over_the_film's_valence_edge_eV": 2.95, "share_on_the_guest": 0.65}, "atoms_within_3.6_Å_of_the_guest_xyz": "O 0.27 1.29 -1.35; O 1.26 -1.39 -0.62; O -1.70 -1.12 -0.82; O 1.76 0.93 1.13; O -0.51 1.62 1.55; O -2.21 0.96 -0.02; O 0.66 -1.70 1.73; B -2.71 -0.17 -0.66; Si 1.93 -2.06 0.71; Si 1.02 2.23 1.81; Si -2.09 2.03 1.23; Si 0.20 1.52 -2.97; Si 3.35 0.43 0.93; Si -1.56 -2.72 -1.72"}, "cell 2": {"from_its_crystal_eV": 2.27, "charge_correction_in_that_eV": 1.83, "film's_bonds_changed": {"broken": {"Si–O": 2}}, "neighbours_Å": "O 1.88, O 1.91, O 2.22, O 2.26, O 2.32, O 2.71", "guest's_Bader_charge_e": 2.68, "cell's_moment_μB": 0, "highest_filled_level": {"over_the_film's_valence_edge_eV": -1.19, "share_on_the_guest": 0.01}, "lowest_empty_level": {"over_the_film's_valence_edge_eV": 2.54, "share_on_the_guest": 0.59}, "atoms_within_3.6_Å_of_the_guest_xyz": "O -1.45 -0.70 -0.98; O -0.04 1.84 -0.52; O -1.24 0.40 1.80; O 0.83 -0.44 2.06; O 2.30 0.17 0.29; O 0.23 -2.68 0.34; B -0.19 0.25 2.72; O 1.59 -1.99 -1.74; Si 2.48 -0.27 1.88; B 3.24 0.63 -0.69; Si -2.52 -0.61 -2.21; Si -0.11 3.42 -0.02; O -3.24 1.32 0.58"}}}, "+3": {"mean_from_its_crystal_eV": {"r²SCAN": 4.17, "r²SCAN+rVV10": 3.88, "PBEsol": 4.32}, "mean_from_the_free_atom_eV": {"r²SCAN": -1.5, "r²SCAN+rVV10": -2.08, "PBEsol": -2.47, "HSE06": -2.38, "DD-PBE0": -3.57}, "r²SCAN_lowest_sites": {"cell 1": {"from_its_crystal_eV": 4.59, "charge_correction_in_that_eV": 3.9, "film's_bonds_changed": "none", "neighbours_Å": "O 2.17, O 2.22, O 2.22, O 2.28, O 2.31, O 2.31, O 2.37", "guest's_Bader_charge_e": 2.22, "cell's_moment_μB": 1.0, "guest's_Hirshfeld_moment_μB": 0.76, "highest_filled_level": {"over_the_film's_valence_edge_eV": -0.22, "share_on_the_guest": 0.7}, "lowest_empty_level": {"over_the_film's_valence_edge_eV": 1.19, "share_on_the_guest": 0.68}, "atoms_within_3.6_Å_of_the_guest_xyz": "O 0.25 0.04 -2.15; O -0.76 -1.90 0.87; O 1.55 1.31 0.91; O -0.85 1.48 1.51; O -1.87 -0.81 -1.08; O 1.14 -1.98 -0.36; O -1.15 1.95 -0.70; B -1.66 2.15 0.57; B 0.18 -2.78 0.28; Si -2.34 -1.74 0.25; Si 0.61 1.90 2.17; Si -1.33 -0.36 -2.61; O 2.61 0.81 -1.30; Si 1.91 0.02 -2.50; Si 2.78 1.88 -0.10; B 2.02 -2.44 -1.42; O -3.20 -0.92 1.31"}, "cell 2": {"from_its_crystal_eV": 3.76, "charge_correction_in_that_eV": 3.76, "film's_bonds_changed": "none", "neighbours_Å": "O 2.20, O 2.23, O 2.26, O 2.27, O 2.36, O 2.37, O 2.48, O 2.51", "guest's_Bader_charge_e": 2.21, "cell's_moment_μB": 1.0, "guest's_Hirshfeld_moment_μB": 0.79, "highest_filled_level": {"over_the_film's_valence_edge_eV": 0.06, "share_on_the_guest": 0.72}, "lowest_empty_level": {"over_the_film's_valence_edge_eV": 2.1, "share_on_the_guest": 0.67}, "atoms_within_3.6_Å_of_the_guest_xyz": "O 1.01 -0.93 1.72; O 0.08 1.02 -1.98; O -1.17 -1.64 1.03; O -0.97 2.03 -0.28; O -1.76 -0.93 -1.25; O 0.60 -1.64 -1.60; O 1.91 1.23 0.98; O -1.12 1.15 1.93; B -0.97 1.91 -1.66; Si -0.31 -1.67 2.44; Si -2.53 -1.62 0.08; Si 2.30 0.07 2.11; Si -0.89 -1.85 -2.36; Si -1.61 2.55 1.18; Si 1.65 1.41 -2.46; O 2.45 0.02 -2.36; O 2.12 2.44 -1.33; B -1.38 0.65 3.23; Si 2.06 -1.56 -2.47"}}}}, "doubts": ["The cells are too small for a higher charge, which may be stabler.", "Some of these results are doubtful; see the notes after them."], "notes_on_the_results": {"doubts": ["No lower charge than the stablest was tried."]}, "run_times": ["the guest's starting places, by geometry alone, 2 runs: 11 s each on 4 vCPUs (AMD EPYC 9755).", "relaxations with a learned potential, and not DFT, 16 runs (111 atoms): 5 to 28 s each on one shared H100.", "relaxations at each charge, in r²SCAN at the searches' cutoff, in our DFT code, 2 runs (111 atoms): 264 to 268 s each on one H100.", "relaxations at each charge, in r²SCAN at the searches' cutoff, in our DFT code, 9 runs (111 atoms): 227 to 718 s each on 4 vCPUs (AMD EPYC 9755, AMD EPYC 9845).", "relaxations of the film with the guest taken out, in r²SCAN at the searches' cutoff, in our DFT code, 4 runs (110 atoms): 436 to 1,031 s each on 4 vCPUs (AMD EPYC 9755).", "single points in r²SCAN, then r²SCAN+rVV10, then PBEsol, with the search for lower states, in our DFT code, 10 runs (110 to 111 atoms): 58 to 354 s each on 8 vCPUs (AMD EPYC, AMD EPYC 9755).", "single points in HSE06, then DD-PBE0, with the search for lower states, in our DFT code, 2 runs (110 atoms): 16 to 19 s each on one H200.", "single points in HSE06, then DD-PBE0, with the search for lower states, in our DFT code, 8 runs (111 atoms): 26 to 39 s each on one H100.", "single points in r²SCAN, with the search for lower states, in our DFT code, 2 runs (110 atoms): 103 to 167 s each on 8 vCPUs (AMD EPYC 9755).", "the free atom in r²SCAN, in our DFT code (1 atoms): 1,480 s on 8 vCPUs (AMD EPYC 9755).", "the free atom in r²SCAN+rVV10, in our DFT code (1 atoms): 1,393 s on 8 vCPUs (AMD EPYC 9755).", "the free atom in PBEsol, in our DFT code (1 atoms): 1,204 s on 8 vCPUs (AMD EPYC 9755).", "the free atom in HSE06, in our DFT code (1 atoms): 2,988 s on 8 vCPUs (AMD EPYC 9755).", "the free atom in DD-PBE0, in our DFT code (1 atoms): 4,196 s on 8 vCPUs (AMD EPYC 9755).", "the guest's own crystal, relaxed in r²SCAN, in our DFT code (2 atoms): 22 s on 8 vCPUs (AMD EPYC 9755).", "the guest's own crystal, relaxed in r²SCAN+rVV10, in our DFT code (2 atoms): 23 s on 8 vCPUs (AMD EPYC 9755).", "the guest's own crystal, relaxed in PBEsol, in our DFT code (2 atoms): 19 s on 8 vCPUs (AMD EPYC 9755)."]}